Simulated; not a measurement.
{"formula": "CsLi2SeBr", "space_group": "I4mm", "property": "refractive index and optical absorption", "method": {"name": "r²SCAN+rVV10 by independent particles, moved to HSE06's gap, without excitons, local fields, phonons or spin–orbit coupling", "program": "dft", "known_error": "In our tests on 54 crystals with direct gaps over 1.2 eV, it missed the refractive index measured below the gap by 3% on average, while Abbe numbers were about a quarter too high, and absorption near the edge was often only half the measured."}, "notes": ["The remaining notes are on the crystal's structure and ground state.", "The gap in r²SCAN+rVV10 is typically 20 to 30% too narrow, by our tests."], "caution": "Some of these results are doubtful; see the notes after them.", "structure": {"cell": {"a": 4.344, "c": 14.155}, "sites": [["Cs", "2a", 0, 0, 0], ["Li", "4b", 0, 0.5, 0.2317], ["Se", "2a", 0, 0, 0.6467], ["Br", "2a", 0, 0, 0.3414]], "relaxed_in": "r²SCAN+rVV10", "starting_structure": "a calculated one from the Alexandria database"}, "values": {"refractive_index_at_long_wavelengths": 1.88, "electronic_permittivity": 3.54, "refractive_index_at_589_nm": 1.94, "refractive_index_at_589_nm_by_polarisation": {"across c": 1.93, "along c": 1.94}, "birefringence_at_long_wavelengths": 0.006, "birefringence_at_589_nm": 0.01, "abbe_number": 23, "onset_of_direct_absorption_at_1_per_μm_eV": 4.3, "onset_above_band_gap_eV": 0.08, "onset_of_direct_absorption_at_10_per_μm_eV": 4.92, "direct_absorption_at_589_nm_per_μm": 0, "efficiency_of_an_ideal_solar_cell_0.5_μm_thick_by_direct_absorption_percent": 0.0}, "ground_state": {"method": "r²SCAN+rVV10", "program": "dft", "energy_above_hull_meV_per_atom": 63, "magnetic_order": "none"}, "notes_on_the_results": {"notes": ["Every transition is moved up by 0.43 eV, which makes the least direct gap 4.27 eV, as in HSE06. The band gap in HSE06 is 4.22 eV, and without phonons nothing is absorbed between the two.", "The transition across r²SCAN+rVV10's least direct gap, at Γ, is allowed: its Kane energy 2|p|²/m is 3.04 eV, as a mean over polarisations (4.6 across c and 0.00 along c). That is summed over the 2 transitions within about 0.03 eV of the lowest. Another strong transition lies only 0.08 eV higher, and isn't counted.", "The polarisations' onsets lie close together: their spread, from where one reaches 1 per μm to where all do, is 0.05 eV.", "Up to 11 eV, the mean ε₂, smoothed by 0.1 eV, has peaks of 4.6 at 5.7 eV, 4.4 at 6.3 eV, 5.3 at 7.9 eV and 3.5 at 10.2 eV.", "Spin–orbit coupling, which is left out, narrows the band gap by 0.07 eV, and may move the onsets by as much.", "The onsets share the error of HSE06's gap. In our tests on crystals other than halides to which it gave 4 to 6 eV, HSE06 missed 14 measured band gaps by 0.4 eV on average, nearly always too narrow, and 28 edges of absorption by as much, either way."]}, "run_times": {"this_property": ["HSE06 single point with band energies (5 atoms, 75 k-points, bands at 4 k-points): 11 s on 16 vCPUs (Intel Xeon).", "r²SCAN+rVV10 single point with independent-particle optics (5 atoms, 147 k-points, 44 bands, k·p interpolation between the k-points): 22 s on 4 vCPUs (Intel Xeon).", "r²SCAN+rVV10 single point with independent-particle optics (5 atoms, 147 k-points, 1 k-point for the optics, 13 empty bands): 19 s on 4 vCPUs (Intel Xeon).", "Together these used 5.7 vCPU-minutes."]}}